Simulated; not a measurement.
{"formula": "SbPS", "space_group": "P1", "property": "Raman spectrum", "method": {"name": "harmonic modes at Γ, from force constants by displacements in r²SCAN+rVV10, and Born charges and Raman tensors by perturbation theory in r²SCAN, with Placzek's formula for a powder's areas at 532 nm and 300 K, off resonance", "program": "The DFT code, with our own scripts for the modes, their symmetries and their areas", "known_error": "In our tests on 40 insulators, half of 110 measured Raman lines were met within 1.4%, and nine in ten within 7%; the line of largest area was the one that is measured strongest in 8 of 10 crystals (whose spectra we took from memory), and no efficiency was set against a measured one."}, "notes": ["Strongest means of largest area. Widths aren't calculated, and a narrow line may stand taller.", "Only a few kinds of bond are examined in naming a mode's motion, so it may also stretch others.", "Stability away from Γ wasn't calculated.", "The values leave out spin–orbit coupling.", "The remaining notes are on the crystal's structure and ground state.", "Without spin–orbit coupling, a narrow gap in r²SCAN+rVV10 of a compound of Sb, Te, Hg or Tl can be too wide as well as too narrow.", "With spin–orbit coupling a gap in r²SCAN+rVV10 is usually too narrow, so it needn't be nearer the real one than the gap without."], "caution": "Some of these results are doubtful; see the notes after them.", "structure": {"cell": {"a": 4.489, "b": 5.97, "c": 6.782, "alpha": 107.88, "beta": 91.25, "gamma": 112.28}, "sites": [["Sb", "1a", 0, 0, 0], ["Sb", "1a", 0.4163, 0.5598, 0.733], ["P", "1a", 0.0451, 0.5843, 0.0148], ["P", "1a", 0.4381, 0.703, 0.2799], ["S", "1a", 0.1951, 0.7753, 0.542], ["S", "1a", 0.7427, 0.0888, 0.3142]], "relaxed_in": "r²SCAN+rVV10", "starting_structure": "a calculated one from the Alexandria database"}, "values": {"lines_allowed_by_symmetry": 15, "strongest_line_cm-1": 272, "strongest_line_percent_of_area": 44, "strongest_line_efficiency_1e-9_per_cm_per_sr": 43000, "total_efficiency_1e-9_per_cm_per_sr": 98000, "lines": [{"frequency_cm-1": 73, "symmetry": "A", "area_percent_of_strongest": 3, "kinetic_energy_and_motion": "Sb 48%, S 33%, P 19%"}, {"frequency_cm-1": 80, "symmetry": "A", "area_percent_of_strongest": 23, "kinetic_energy_and_motion": "Sb 68%, S 25%"}, {"frequency_cm-1": 114, "symmetry": "A", "area_percent_of_strongest": 5, "kinetic_energy_and_motion": "S 70%, Sb 22%"}, {"frequency_cm-1": 121, "symmetry": "A", "area_percent_of_strongest": 7, "kinetic_energy_and_motion": "Sb 67%, S 29%"}, {"frequency_cm-1": 141, "symmetry": "A", "area_percent_of_strongest": 6, "kinetic_energy_and_motion": "Sb 57%, P 23%, S 20%"}, {"frequency_cm-1": 157, "symmetry": "A", "area_percent_of_strongest": 4, "kinetic_energy_and_motion": "Sb 44%, S 40%, P 16%"}, {"frequency_cm-1": 164, "symmetry": "A", "area_percent_of_strongest": 9, "kinetic_energy_and_motion": "S 36%, P 34%, Sb 30%"}, {"frequency_cm-1": 211, "symmetry": "A", "area_percent_of_strongest": 37, "kinetic_energy_and_motion": "P 65%, S 22%"}, {"frequency_cm-1": 272, "symmetry": "A", "area_percent_of_strongest": 100, "kinetic_energy_and_motion": "P 78%"}, {"frequency_cm-1": 281, "symmetry": "A", "area_percent_of_strongest": 10, "kinetic_energy_and_motion": "S 47%, P 36%, Sb 18%"}, {"frequency_cm-1": 317, "symmetry": "A", "area_percent_of_strongest": "<1", "kinetic_energy_and_motion": "S 46%, P 43%"}, {"frequency_cm-1": 329, "symmetry": "A", "area_percent_of_strongest": 7, "kinetic_energy_and_motion": "S 74%, P 16%"}, {"frequency_cm-1": 396, "symmetry": "A", "area_percent_of_strongest": 5, "kinetic_energy_and_motion": "P 96%; stretches P–P"}, {"frequency_cm-1": 443, "symmetry": "A", "area_percent_of_strongest": 6, "kinetic_energy_and_motion": "P 54%, S 46%; stretches P–S"}, {"frequency_cm-1": 454, "symmetry": "A", "area_percent_of_strongest": 4, "kinetic_energy_and_motion": "P 51%, S 49%; stretches P–S"}], "optical_modes_by_where_symmetry_allows_them": {"Raman and infrared": "15A"}, "mean_electronic_permittivity": 9.54}, "ground_state": {"method": "r²SCAN+rVV10", "program": "dft", "energy_above_hull_meV_per_atom": 116, "magnetic_order": "none"}, "notes_on_the_results": {"notes": ["In the vibration at 272 cm⁻¹, with the largest move of an atom taken as 0.1 Å, the first-order changes of length include +0.02 Å for P–P (2.23 Å long), −0.01 to +0.02 Å for Sb–S (2.46 to 2.50 Å long, and changing most at 2.50) and −0.01 to +0.11 Å for Sb–P (2.57 to 2.60 Å long, and changing most at 2.60).", "For the three strongest lines, the sites with at least 15% of the kinetic energy are: P1 (76%) in the A line at 272 cm⁻¹; P2 (40%), P1 (25%) and S2 (20%) in the A line at 211 cm⁻¹; Sb1 (41%), Sb2 (27%) and S1 (23%) in the A line at 80 cm⁻¹. An element's sites are numbered in the structure's order.", "With a least direct gap of only 1.38 eV in r²SCAN+rVV10, the Raman strengths are rough, and in our test a gap of 1.2 eV gave ZnO the wrong strongest line. They grow fast as a gap narrows, so any error in the gap shows in them, and a laser of 2.33 eV that is near the real gap, or above it, gives other strengths, by resonance.", "Polar modes are given at their transverse frequencies, with only the Raman area that is scattered within about 15 cm⁻¹ of those. Their longitudinal and oblique waves scatter at other frequencies, up to 460 cm⁻¹, and are left out of the lines, the total and the shares."]}, "run_times": {"this_property": ["r²SCAN+rVV10 finite-difference Γ-point phonons with their ground state (6 atoms, 160 k-points): 2.4 min on 16 vCPUs (Intel Xeon).", "r²SCAN DFPT permittivity and Born charges with their ground state (6 atoms, 160 k-points, further k-points of its own for the field's response): 53 s on 16 vCPUs (Intel Xeon).", "r²SCAN DFPT Raman tensors and χ⁽²⁾ with their ground state (6 atoms, 80 k-points, 616-point k-mesh for the density and further k-points of its own for the field's response): 28 min on 16 vCPUs (Intel Xeon).", "Together these used 8.3 vCPU-hours."]}}